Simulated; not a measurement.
{"formula": "MgZr12Al3", "space_group": "P4/mmm", "property": "Bader charges", "method": {"name": "r²SCAN, with Bader's analysis of the density", "program": "our DFT code", "known_error": "In our tests on over 100 crystals, our DFT code's and VASP's mean charges of an element differed by 0.01 e in the median, and by about 0.3 e at most, in perchlorates, where our DFT code's match a calculation with all the electrons."}, "notes": ["Sites are numbered by element in the order of the structure's list, and are given only where an element's atoms differ by 0.05 e or more.", "A Bader charge is not an oxidation state: in a salt it's usually smaller, and in an alloy it also counts how the atoms share the space.", "Our own script averages the atoms' charges, and gives any maximum of the density on a bond between two like atoms of a non-metal or metalloid to those atoms.", "Electrons between the atoms, as in an electride, count as an atom's unless the density has a maximum there."], "values": {"mean_charges_e": {"Mg": 1.42, "Zr": 0.2, "Al": -1.27}, "charges_of_unlike_sites_e": {"Zr1": -0.48, "Zr2": 0.41, "Zr3": 0.38, "Zr4": 0.0, "Zr5": 0.42}, "mean_basin_volumes_Å3": {"Mg": 6.6, "Zr": 21.7, "Al": 24.6}}, "structure": {"cell": {"a": 4.404, "c": 17.587}, "sites": [["Mg", "1a", 0, 0, 0], ["Zr", "1c", 0.5, 0.5, 0], ["Zr", "1d", 0.5, 0.5, 0.5], ["Zr", "2h", 0.5, 0.5, 0.2533], ["Zr", "4i", 0, 0.5, 0.1301], ["Zr", "4i", 0, 0.5, 0.3764], ["Al", "1b", 0, 0, 0.5], ["Al", "2g", 0, 0, 0.2517]], "relaxed_in": "r²SCAN", "starting_structure": "a calculated one from the Alexandria database"}, "ground_state": {"method": "r²SCAN", "program": "our DFT code", "energy_above_hull_meV_per_atom": 12, "magnetic_order": "none"}, "run_times": {"this_property": ["Our DFT code, r²SCAN single point with Bader charges (16 atoms, 676 k-points): 25 s on 16 vCPUs (AMD EPYC)."]}}